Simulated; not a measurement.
{"material": "Pm-3m LaB₆(111) on P6/mmm MgB₂(0001)", "family": "joints between two conductors", "design": {"substrate": "MgB2", "film": "LaB6", "fit": 1}, "method": "One abrupt interface between two stoichiometric slabs in vacuum, at 0 K, with the film strained to the substrate. Indices are on the axes of each space group's standard setting. Each crystal was relaxed beforehand in r²SCAN+rVV10 in VASP. The learned potential PET-MAD ranked its faces and endings, and with D3 chose the arrangement, and but for magnetic metals and some other magnets set the film's thinning and inner displacements and each slab's far face, which DFT holds as they are. r²SCAN+rVV10 in our DFT code (PAW, 480 eV, dipole correction) relaxed up to 6 Å on each side of the interface, and the same atoms of each slab alone, for up to three pairs of endings. The values are those of the pair with the highest work of separation less the cost of its two cuts, which is the potential's less what the bare slabs gain in DFT.", "check_against_measurements": {"summary": "The works were compared with published values for 30 pairs. The 6 pairs of solid elements, whose values rest on estimated surface energies, were 0.27 J/m² off (root mean square), but the 24 of a metal on a carbide, nitride or boride, mostly measured as liquid drops and then raised by 28% (the median by which the solid metals' calculated surface energies exceed their liquids' measured surface tensions), were 1.3 J/m² too high on average, and their differences hardly beat predicting none (1.15 against 1.26 J/m²). The work functions of 41 faces, nearly all of elements, were 0.31 eV off, and 0.11 eV too low on average. Works between other compounds, and the distance, are unchecked. About a fifth of the library was added after this comparison: most of its magnets, ordered alloys and semimetals, every crystal of over 24 atoms, and those with Pr, Nd or a noble gas.", "properties": {"work of separation": {"bar": "missed, with an error in a change of 1.18 J/m², against a bar of 0.45 and 1.44 for predicting no change", "least_change_taken_as_resolved": "1.45 J/m²"}, "contact potential": {"bar": "missed, with an error in a change of 0.41 eV, against a bar of 0.30 and 0.82 for predicting no change", "least_change_taken_as_resolved": "0.45 eV"}}}, "warnings": ["Nothing tests how far the two crystals would react in time, or whether this interface could be grown. Other faces, endings or oxygen contents can give very different values."], "caution": "Some of these results are doubtful; see the notes after them.", "substrate": {"formula": "MgB2", "space_group": "P6/mmm", "lattice_lengths_A": [3.068, 3.068, 3.491], "face": "(0001)", "cells_in_the_ending": 1, "outer_planes_before_relaxing": "B₂, Mg at 1.7 Å", "on_the_relaxed_bare_face": "each element's outermost atom lies at a depth of 0.0 Å for B and 2.1 Å for Mg", "bare_work_function_eV": 5.07}, "film": {"formula": "LaB6", "space_group": "Pm-3m", "lattice_lengths_A": [4.148, 4.148, 4.148], "face": "(111)", "cells_in_the_ending": 1, "outer_planes_before_relaxing": "B₃, La at 0.5 Å, B₃ at 1.0 Å, B₃ at 2.4 Å", "on_the_relaxed_bare_face": "each element's outermost atom lies at a depth of 0.0 Å for B and 0.4 Å for La", "note": "The lattice lengths are the unstrained crystal's, and the bare levels the strained film's.", "bare_work_function_eV": 3.73}, "fit": "1 cell of LaB₆(111) on 4 of MgB₂(0001), with [1-10] along [11-20], in 32.6 Å² and 83 atoms; the film is strained by +4.6% and +4.6% in the plane and −2.9% along its normal", "values": {"work_of_separation_J_per_m2": 2.85, "shortest_distance_across_A": 1.75, "contact_potential_eV": -1.34}, "standard_errors": {}, "definitions": {"work_of_separation_J_per_m2": "The energy to part the interface into two relaxed slabs, with the film still strained.", "shortest_distance_across_A": "The shortest distance between an atom of the substrate and one of the film.", "contact_potential_eV": "The film's work function less the substrate's, on the bare faces that join."}, "search": ["the learned potential PET-MAD, with D3's dispersion, relaxed 32 placings of 2 pairs of endings, and has a work of separation of 3.29 J/m² for this one", "MgB₂ ends, before relaxing and in one cell of its face, in B₂, Mg at 1.7 Å", "LaB₆ ends, before relaxing and in one cell of its face, in B₃, La at 0.5 Å, B₃ at 1.0 Å, B₃ at 2.4 Å"], "other_endings": ["in the same DFT with MgB₂ ending in Mg, B₂ at 1.7 Å, which ranks 1.57 J/m² behind: contact potential −0.58 eV and work of separation 1.49 J/m², with a bare work function of 4.31 eV for MgB₂ and B–Mg nearest across (its joined cell's furthest atom, of Mg, moved 0.25 Å)"], "bonding": "shortest distance across 1.75 Å (B–B, the film's atom first); contacts within 1.17 times their covalent radii and 0.7 Å of both atoms' shortest: B–B 9.2 per nm² at 1.75 Å, La–B 3.1 per nm² at 2.44 Å", "structure": {"cell_A": [[6.135, 0.0, 0.0], [-3.068, 5.313, 0.0], [0.0, 0.0, 38.4]], "symbols": "Mg B B Mg B B Mg B B Mg B B Mg B B Mg B B Mg B B Mg B B Mg B B Mg B B Mg B B Mg B B Mg B B Mg B B Mg B B Mg B B B B B La B B B B B B La B B B B B B La B B B B B B La B B B B B B La B B B", "substrate_atoms": 48, "positions_from_the_learned_potential_A": [[0.0, 0.0, 7.3], [-0.0, 1.77, 8.96], [1.53, 0.89, 8.96], [-0.0, 0.0, 10.69], [-0.0, 1.77, 12.38], [1.53, 0.89, 12.38], [0.0, 0.0, 14.13], [0.0, 1.77, 15.83], [1.53, 0.88, 15.81], [3.07, 5.31, 17.56], [-0.0, 1.82, 19.18], [1.48, 0.86, 19.43], [-1.53, 2.66, 7.3], [-1.53, 4.43, 8.96], [0.0, 3.54, 8.96], [-1.53, 2.66, 10.69], [-1.53, 4.43, 12.38], [-0.0, 3.54, 12.38], [-1.53, 2.66, 14.13], [-1.54, 4.43, 15.83], [0.0, 3.54, 15.86], [4.56, 2.63, 17.55], [-1.49, 4.41, 19.19], [-0.0, 3.54, 19.09], [3.07, 0.0, 7.3], [3.07, 1.77, 8.96], [4.6, 0.89, 8.96], [3.07, 0.0, 10.69], [3.07, 1.77, 12.38], [4.6, 0.89, 12.38], [3.07, 0.0, 14.13], [3.07, 1.77, 15.84], [4.61, 0.88, 15.81], [3.07, 0.05, 17.55], [3.06, 1.78, 19.27], [4.65, 0.86, 19.44], [1.53, 2.66, 7.3], [1.53, 4.43, 8.96], [3.07, 3.54, 8.96], [1.53, 2.66, 10.69], [1.53, 4.43, 12.38], [3.07, 3.54, 12.38], [1.53, 2.66, 14.13], [1.54, 4.43, 15.83], [3.07, 3.55, 15.81], [1.57, 2.64, 17.55], [1.49, 4.41, 19.19], [3.07, 3.6, 19.45], [3.89, 2.23, 31.1], [2.25, 2.23, 31.09], [3.07, 0.81, 31.09], [3.04, 5.29, 30.71], [-0.89, 3.02, 30.45], [0.89, 3.01, 30.45], [0.0, 4.56, 30.46], [0.89, 4.04, 28.98], [-0.89, 4.05, 28.98], [-0.0, 2.5, 28.98], [3.06, 1.74, 28.4], [2.16, 4.78, 28.04], [-2.16, 4.78, 28.05], [-0.01, 1.03, 28.04], [0.88, 0.52, 26.6], [5.23, 0.48, 26.6], [3.09, 4.27, 26.6], [-0.01, 3.53, 26.16], [2.15, 1.24, 25.7], [3.97, 1.23, 25.7], [3.07, 2.81, 25.69], [3.98, 2.28, 24.3], [2.15, 2.29, 24.3], [3.06, 0.7, 24.31], [3.07, 5.29, 23.58], [-0.9, 3.0, 23.33], [0.9, 3.01, 23.33], [-0.01, 4.56, 23.35], [0.9, 4.06, 21.89], [-0.91, 4.06, 21.89], [-0.0, 2.49, 21.89], [3.06, 1.68, 21.7], [2.12, 4.78, 20.76], [-2.12, 4.77, 20.75], [-0.01, 1.09, 20.75]], "relaxed_positions_A": [[0.0, 0.0, 7.3], [-0.0, 1.77, 8.96], [1.53, 0.89, 8.96], [-0.0, 0.0, 10.69], [0.0, 1.77, 12.38], [1.53, 0.89, 12.38], [0.0, 0.0, 14.13], [-0.01, 1.77, 15.89], [1.53, 0.87, 15.89], [3.07, 5.31, 17.65], [-0.0, 1.81, 19.31], [1.49, 0.86, 19.55], [-1.53, 2.66, 7.3], [-1.53, 4.43, 8.96], [0.0, 3.54, 8.96], [-1.53, 2.66, 10.69], [-1.53, 4.43, 12.38], [0.0, 3.54, 12.38], [-1.53, 2.66, 14.13], [-1.55, 4.43, 15.89], [0.01, 3.53, 15.9], [4.57, 2.64, 17.65], [-1.5, 4.41, 19.3], [0.0, 3.54, 19.25], [3.07, 0.0, 7.3], [3.07, 1.77, 8.96], [4.6, 0.89, 8.96], [3.07, 0.0, 10.69], [3.07, 1.77, 12.38], [4.6, 0.89, 12.38], [3.07, 0.0, 14.13], [3.06, 1.77, 15.93], [4.62, 0.87, 15.88], [3.07, 0.03, 17.65], [3.07, 1.77, 19.37], [4.64, 0.86, 19.55], [1.53, 2.66, 7.3], [1.53, 4.43, 8.96], [3.07, 3.54, 8.96], [1.53, 2.66, 10.69], [1.53, 4.43, 12.38], [3.07, 3.54, 12.38], [1.53, 2.66, 14.13], [1.53, 4.43, 15.89], [3.08, 3.55, 15.89], [1.56, 2.64, 17.65], [1.5, 4.41, 19.31], [3.07, 3.59, 19.56], [3.88, 2.24, 31.24], [2.24, 2.24, 31.23], [3.06, 0.82, 31.23], [3.04, 5.3, 30.85], [-0.9, 3.03, 30.59], [0.88, 3.03, 30.59], [-0.01, 4.57, 30.6], [0.88, 4.05, 29.12], [-0.9, 4.06, 29.12], [-0.01, 2.51, 29.12], [3.05, 1.76, 28.54], [2.15, 4.79, 28.18], [-2.17, 4.79, 28.19], [-0.01, 1.04, 28.18], [0.87, 0.53, 26.74], [5.22, 0.5, 26.74], [3.08, 4.28, 26.74], [-0.01, 3.54, 26.3], [2.15, 1.25, 25.86], [3.96, 1.24, 25.86], [3.07, 2.82, 25.86], [3.97, 2.29, 24.42], [2.15, 2.29, 24.43], [3.06, 0.72, 24.42], [3.06, 5.33, 23.84], [-0.91, 3.01, 23.49], [0.9, 3.02, 23.49], [-0.01, 4.58, 23.49], [0.9, 4.06, 22.03], [-0.91, 4.06, 22.02], [-0.0, 2.49, 22.02], [3.05, 1.78, 21.81], [2.12, 4.76, 20.91], [-2.12, 4.76, 20.91], [-0.0, 1.09, 20.91]], "largest_force_eV_per_A": 0.074}, "notes_on_the_results": {"warnings": ["Alone, the slab of MgB₂ has rearranged, moving an atom of B by 1.6 Å. Its bare levels are that slab's, and the work is measured against it."]}, "run_times": ["structure search with the learned potential PET-MAD and D3 (83 atoms): 169 s on 16 vCPUs (Intel Xeon).", "r²SCAN+rVV10 relaxation of a slab in our DFT code, 5 runs (35 to 83 atoms): 103 to 303 s each on 16 vCPUs (Intel Xeon).", "r²SCAN+rVV10 single point of a slab in our DFT code, 5 runs (35 to 83 atoms): 30 to 145 s each on 16 vCPUs (Intel Xeon)."]}